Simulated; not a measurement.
{"formula": "Sb3Te", "space_group": "Cmcm", "property": "phonon-limited electrical resistivity", "method": {"name": "An attempt at harmonic phonons and their coupling to the electrons by linear response in PBEsol, with spin–orbit coupling", "program": "dft", "known_error": "In our tests on 16 heavy metals it gave 0.6 to 1.3 times the measured resistivities, and typically 0.85 times."}, "notes": ["The second relaxation and the linear response have no dispersion forces.", "The second relaxation has no spin–orbit coupling.", "It's in PBEsol since we don't run r²SCAN's linear response with spin–orbit coupling."], "structure": {"cell": {"a": 8.911, "b": 8.964, "c": 6.134}, "sites": [["Sb", "4c", 0, 0.0183, 0.25], ["Sb", "8g", 0.2395, 0.24, 0.25], ["Te", "4c", 0, 0.4983, 0.25]], "relaxed_in": "r²SCAN+rVV10", "starting_structure": "a calculated one from the Alexandria database"}, "values": {"resistivity_300K_microohm_cm": null}, "ground_state": {"method": "r²SCAN+rVV10", "program": "dft", "energy_above_hull_meV_per_atom": 93, "magnetic_order": "none"}, "notes_on_the_results": {"notes": ["No value is given. In PBEsol it has an imaginary harmonic phonon, of 9.9i meV at Γ. The crystal may distort, or be held by its atoms' own motion, or the functional may be wrong. In that phonon, Sb has 100% of the atoms' mean square displacement. Of the mean square motion between Sb and its nearest neighbours (Sb and Te), 42% is along the bonds and the rest across them. For the linear response, the crystal was first relaxed again in PBEsol, where its volume is 3.8% smaller, its cell's proportions change by 2%, its atoms move by up to 0.16 Å and its space group becomes P4/mmm."]}, "run_times": {"this_property": ["PBEsol single point, 2 runs (8 atoms): 8 s (36 k-points) and 19 s (360 k-points) on 4 vCPUs (Intel Xeon).", "PBEsol relaxation, 3 runs (8 atoms): from 38 s (144 k-points, 10 steps) to 66 s (150 k-points, 12 steps) on 4 vCPUs (Intel Xeon), summing to 2.7 min.", "PBEsol+SOC DFPT electron–phonon coupling with its ground state, Boltzmann resistivity and Eliashberg equations, stopped early after an imaginary phonon (8 atoms, 216 k-points, 8-point q-mesh): 7.1 min on 60 vCPUs (Intel Xeon).", "Together these used 7.3 vCPU-hours."]}}